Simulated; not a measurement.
{"formula": "Rb3MoF6", "space_group": "P2_1/c", "property": "orbital make-up of the electronic states", "method": {"name": "r²SCAN+U (U = 2.7 eV on Mo), with Löwdin's projections of the states", "program": "our DFT code", "known_error": "In our tests on eleven compounds of Cr to Ni, VASP's U, which acts on other orbitals than our DFT code's, gave the d states 1 to 9 points more of the valence edge, in one made the lowest empty state another band's, and moved the d states' centre up by up to 0.4 eV and the anion's p down by up to 0.6 in the five where those were compared, while another choice of orbitals often changes a share by 10 to 60% of itself."}, "notes": ["Our DFT code projects the states on free atoms' orbitals, made orthogonal by Löwdin's method, and our own script averages over energy, so counts and shares are approximate.", "A shell's centre is the mean energy of the middle 80% of its filled states, over all its element's atoms, and its marks are the means around their 10% and 90% points. Its count includes its share of the bonds, so a formally empty shell has one too.", "What a shell has below the lowest energy that is counted, as in the 2s bands of N, O and F, is left out, so its count can be short.", "Energies are from the valence-band top, and states are counted down to −12 eV, or −17 for Rb 4p. A shell may have gaps between its marks, so its centre is a mean and needn't be a level. Weight in a distant band can pull a mark far out, and the centre too.", "The U lowers the filled states of the shell that it acts on and raises the empty ones, so these figures depend on its size.", "The shares of the highest filled and the lowest empty state are means over any states that are degenerate with them. Those within 0.3 eV can differ, since a flatter band nearby can outweigh that state.", "These states are calculated without spin–orbit coupling, which would split Rb 4p.", "The remaining notes are on the crystal's structure and ground state.", "The gap in r²SCAN+U may be too narrow, but a U on Mo or W can also open a gap in a crystal that is really a metal.", "r²SCAN+U can choose the wrong magnetic order, or give one to a crystal that really has none."], "caution": "Some of these results are doubtful; see the notes after them.", "values": {"filled_shells": {"Rb 4p": {"electrons_per_atom": 6.0, "centre_eV": -9.89, "lower_mark_eV": -10.1, "upper_mark_eV": -9.6}, "Mo 4d": {"electrons_per_atom": 3.9, "centre_eV": -2.36, "lower_mark_eV": -5.2, "upper_mark_eV": 0.0}, "F 2p": {"electrons_per_atom": 5.7, "centre_eV": -4.0, "lower_mark_eV": -5.1, "upper_mark_eV": -3.3}}, "shares_within_0.3_eV_of_the_valence_band_top_percent": {"Mo 4d": 68, "F 2p": 30, "the rest": 3}, "shares_within_0.3_eV_of_the_conduction_band_bottom_percent": {"F 2p": 1, "the rest": 99}, "shares_of_the_highest_filled_state_percent": {"Mo 4d": 67, "F 2p": 30, "the rest": 3}, "shares_of_the_lowest_empty_state_percent": {"the rest": 100}, "other_spins_edge_below_the_valence_band_top_eV": 3.14, "other_spins_edge_above_the_conduction_band_bottom_eV": 0.17, "top_and_bottom_have_opposite_spins": false}, "structure": {"cell": {"a": 6.426, "b": 6.676, "c": 11.18, "beta": 125.03}, "sites": [["Rb", "2a", 0, 0, 0], ["Rb", "4e", 0.2335, 0.0501, 0.7487], ["Mo", "2d", 0.5, 0, 0.5], ["F", "4e", 0.1979, 0.1738, 0.4578], ["F", "4e", 0.2745, 0.746, 0.4408], ["F", "4e", 0.3814, 0.0428, 0.2863]], "relaxed_in": "r²SCAN+U (U = 2.7 eV on Mo)", "starting_structure": "a calculated one from the Alexandria database"}, "ground_state": {"method": "r²SCAN+U", "program": "our DFT code", "energy_above_hull_meV_per_atom": 0, "magnetic_order": "ferromagnetic", "kind_of_order_is_decided_in_this_method": false}, "notes_on_the_results": {"notes": ["The highest energy at which Rb 4p holds most of the states is −9.53 eV, and the next band begins 4.10 eV above that.", "The rest of the states lies in shells that aren't named, such as most elements' outer s, or in no orbital, as between the atoms. At the conduction-band bottom it is so large that the named shells are a poor description. Most metals' empty p shells aren't projected on, so their neighbours' counts and shares take in part of that weight.", "The remaining notes are on the crystal's structure and ground state.", "The magnetic order is undecided, since the lowest states are too close to rank with confidence.", "The gap depends on the order: in r²SCAN+U and on the same k-points, another state, with opposed spins and no net moment, has a gap that is 0.09 eV wider."]}, "run_times": {"this_property": ["Our DFT code, r²SCAN+U single point with density of states (20 atoms, 48 k-points, 486-point k-mesh for the density of states, spin-polarised): 65 s on 16 vCPUs (AMD EPYC)."]}}